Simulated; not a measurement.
{"formula": "ZrTiO4", "space_group": "Cmmm", "property": "electric field gradients and quadrupole couplings", "method": {"name": "r²SCAN", "program": "dft", "known_error": "In our tests on 74 crystals, 83 quadrupole couplings of various elements lay typically 10% from the measured ones, and within 25% four times in five, though small ones can be far off."}, "notes": ["The gradients are for atoms at rest. Vzz is the tensor's principal value of largest size. A coupling is the size of eQVzz/h, for the isotope's tabulated quadrupole moment Q (Stone, IAEA, INDC(NDS)-0833, 2021). A site's number counts its element's sites in the structure's order.", "The remaining notes are on the crystal's structure and ground state.", "The gap in r²SCAN is typically 20 to 30% too narrow, by our tests."], "structure": {"cell": {"a": 6.648, "b": 6.724, "c": 3.119}, "sites": [["Zr", "2a", 0, 0, 0], ["Ti", "2c", 0.5, 0, 0.5], ["O", "4h", 0.2059, 0, 0.5], ["O", "4i", 0, 0.3143, 0]], "relaxed_in": "r²SCAN", "starting_structure": "a calculated one from the Alexandria database"}, "values": {"sites": {"Zr": {"Vzz_1e21_V_per_m2": -4.81, "asymmetry": 0.18, "isotope": "91Zr", "quadrupole_coupling_size_MHz": 20.5, "highest_NQR_line_MHz": 6.1}, "Ti": {"Vzz_1e21_V_per_m2": 4.0, "asymmetry": 0.11, "Vzz_axis": "along b", "isotope": "49Ti", "quadrupole_coupling_size_MHz": 23.9, "highest_NQR_line_MHz": 5.11}, "O1": {"Vzz_1e21_V_per_m2": 2.65, "asymmetry": 0.1, "isotope": "17O", "quadrupole_coupling_size_MHz": 1.64, "highest_NQR_line_MHz": 0.491}, "O2": {"Vzz_1e21_V_per_m2": -3.08, "asymmetry": 0.47, "isotope": "17O", "quadrupole_coupling_size_MHz": 1.9, "highest_NQR_line_MHz": 0.549}}}, "ground_state": {"method": "r²SCAN", "program": "dft", "energy_above_hull_meV_per_atom": 79, "magnetic_order": "none"}, "notes_on_the_results": {"notes": ["The remaining notes are on the crystal's structure and ground state.", "Another structure of this formula, one from Alexandria in space group P2/c, lies 74 meV per atom below the crystal."]}, "run_times": {"this_property": ["r²SCAN single point with electric field gradients (6 atoms, 512 k-points): 7 s on 4 vCPUs (AMD EPYC)."]}}